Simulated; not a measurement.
{"formula": "Gd3Pt2Si4", "space_group": "C2/m", "property": "Mössbauer parameters", "of": {"nucleus": "155Gd"}, "method": {"name": "r²SCAN", "program": "dft", "known_error": "In our tests its isomer shifts missed 17 measured ones by 0.02 mm/s on average, of a range of 0.7."}, "notes": ["The parameters are for atoms at rest. Velocities are for the γ ray of 86.5 keV. The coupling is eQVzz, for the ground level's tabulated quadrupole moment Q of +1270 mb (Stone, IAEA, INDC(NDS)-0833, 2021). A site's number counts its element's sites in the structure's order.", "The isomer shift is against a source in SmPd₃, from the density at the nucleus by a straight line that is fitted to the measured shifts of 17 sites. Thirteen of those sites are in closely related silicides, and none is in an oxide. In our tests on three metals, Vzz was 0.4 to 1.6 times the measured one.", "Spin–orbit coupling is left out, which can move the gradients at and beside Gd and Pt. In our tests it moved some heavy elements' by next to nothing, and Bi's in Bi₂Se₃ by over half.", "The gradients are those of the magnetic state, whose order, uneven filling of the orbitals or slight distortion can give a site a gradient or an asymmetry that the structure's symmetry forbids.", "The remaining notes are on the crystal's structure and ground state.", "r²SCAN can choose the wrong magnetic order in a metal."], "caution": "The crystal's structure or ground state is in some doubt; see the notes after the results.", "structure": {"cell": {"a": 10.933, "b": 4.112, "c": 8.206, "beta": 100.75}, "sites": [["Gd", "2a", 0, 0, 0], ["Gd", "4i", 0.3341, 0, 0.3348], ["Pt", "4i", 0.3914, 0, 0.7217], ["Si", "4i", 0.0523, 0, 0.3868], ["Si", "4i", 0.2754, 0, 0.9369]], "relaxed_in": "r²SCAN", "starting_structure": "a guess, made by putting other elements into another crystal's structure, and relaxing or resizing it with learned potentials"}, "values": {"sites": {"Gd1": {"isomer_shift_mm_per_s": 0.53, "quadrupole_coupling_mm_per_s": 3.76, "Vzz_1e21_V_per_m2": 8.54, "asymmetry": 0.76, "Vzz_axis": "towards a neighbouring Si"}, "Gd2": {"isomer_shift_mm_per_s": 0.52, "quadrupole_coupling_mm_per_s": -2.7, "Vzz_1e21_V_per_m2": -6.13, "asymmetry": 0.11, "Vzz_axis": "at 69° to its shortest bond (to Si)"}}, "mean_isomer_shift_mm_per_s": 0.53}, "ground_state": {"method": "r²SCAN", "program": "dft", "energy_above_hull_meV_per_atom": 7, "magnetic_order": "antiferromagnetic", "kind_of_order_is_decided_in_this_method": false}, "notes_on_the_results": {"notes": ["No hyperfine field is given, since in our tests at Eu and Gd its contact part was 3 to 8 times the whole measured field.", "The remaining notes are on the crystal's structure and ground state.", "The magnetic order is undecided, since the lowest states are too close to rank with confidence."]}, "run_times": {"this_property": ["r²SCAN single point with electric field gradients, 2 runs (18 atoms, spin-polarised): 39 s (240 k-points) and 2.0 min (540 k-points) on 16 vCPUs."]}}